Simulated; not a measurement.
{"formula": "Zr8O3N2", "space_group": "C2/m", "property": "orbital make-up of the electronic states", "method": {"name": "r²SCAN, with Löwdin's projections of the states", "program": "our DFT code", "known_error": "In our tests on 61 crystals, our DFT code and VASP agreed within 0.05 eV on a centre and 1 point on a share nine times in ten, but another choice of orbitals often changes a share by 10 to 60% of itself, and typically moves a centre by 0.1 eV, or by 0.3 for an early metal's d and 0.7 for a metal's p."}, "notes": ["Our DFT code projects the states on free atoms' orbitals, made orthogonal by Löwdin's method, and our own script averages over energy, so counts and shares are approximate.", "A shell's centre is the mean energy of the middle 80% of its filled states, over all its element's atoms, and its marks are the means around their 10% and 90% points. Its count includes its share of the bonds, so a formally empty shell has one too.", "What a shell has below the lowest energy that is counted, as in the 2s bands of N, O and F, is left out, so its count can be short.", "Energies are from the Fermi level, and states are counted down to −12 eV. A shell may have gaps between its marks, so its centre is a mean and needn't be a level. Weight in a distant band can pull a mark far out, and the centre too.", "Densities of states are of both spins, and are converged to about 5%, except beside narrow peaks and in dips. Those at the Fermi level are averaged over about 0.1 eV, so beside a steep edge they take in its tail.", "The rest of the states lies in shells that aren't named, such as most elements' outer s, or in no orbital, as between the atoms. Most metals' empty p shells aren't projected on, so their neighbours' counts and shares take in part of that weight."], "values": {"filled_shells": {"Zr 4d": {"electrons_per_atom": 2.7, "centre_eV": -2.35, "lower_mark_eV": -6.7, "upper_mark_eV": -0.4}, "O 2p": {"electrons_per_atom": 4.9, "centre_eV": -6.82, "lower_mark_eV": -7.5, "upper_mark_eV": -5.0}, "N 2p": {"electrons_per_atom": 4.0, "centre_eV": -4.97, "lower_mark_eV": -6.0, "upper_mark_eV": -3.9}}, "states_at_the_fermi_level_per_eV_per_atom": 0.3, "mean_states_per_eV_per_atom_in_ranges_from_the_fermi_level": {"−1.5 to 0 eV": 0.62, "−0.3 to 0 eV": 0.49, "0 to 0.3 eV": 0.28, "0 to 1.5 eV": 0.42}, "shares_at_the_fermi_level_percent": {"Zr 4d": 84, "N 2p": 4, "O 2p": 4, "the rest": 9}, "states_at_the_fermi_level_per_eV_per_atom_of_its_element": {"Zr 4d": 0.41, "O 2p": 0.047, "N 2p": 0.07}}, "structure": {"cell": {"a": 10.509, "b": 6.49, "c": 5.663, "beta": 90.32}, "sites": [["Zr", "4i", 0.1308, 0, 0.3236], ["Zr", "4i", 0.3708, 0, 0.6709], ["Zr", "8j", 0.1284, 0.248, 0.8413], ["O", "2a", 0, 0, 0], ["O", "4h", 0, 0.245, 0.5], ["N", "4i", 0.2572, 0, 0.0035]], "relaxed_in": "r²SCAN", "starting_structure": "a calculated one from the Alexandria database"}, "ground_state": {"method": "r²SCAN", "program": "our DFT code", "energy_above_hull_meV_per_atom": 56, "magnetic_order": "none"}, "notes_on_the_results": {"notes": ["Within 1.5 eV of the Fermi level the density of states, per eV and atom and averaged over about 0.1 eV, is highest (0.83) at −1.45 eV. It stays above half of that from −1.88 to −0.12 eV. Within 1.5 eV of the Fermi level it is lowest (0.27) at +0.05 eV."]}, "run_times": {"this_property": ["Our DFT code, r²SCAN single point with density of states (13 atoms, 7×7×7 k-mesh, 12×12×12 k-mesh for the density of states): 54 s on 16 vCPUs (AMD EPYC)."]}}